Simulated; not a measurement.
{"formula": "K2NpCl6", "space_group": "C2/m", "property": "magnetic ground state among collinear orders", "method": {"name": "r²SCAN+U (U = 1 eV on Np)", "program": "dft", "known_error": "Our tests don't give its error for the magnetic order of a compound of Np or Pu, and it can choose the wrong order, or give one to a crystal that really has none."}, "notes": ["The moments are spins alone, and a site's is that within a sphere whose radius is about 0.4 of its atom's shortest bond.", "The values with spin–orbit coupling rest on a further run, with no atom moved and the spins started along c. All the others leave it out. A small change in an actinide's spin doesn't show that the coupling matters little.", "The moments on neptunium are the spins alone, without the orbital moment, which opposes the spin and is usually as large or larger. The real moments on neptunium, and their order, may be quite different, or they may vanish.", "With spin–orbit coupling a gap in r²SCAN+U is usually too narrow, so it needn't be nearer the real one than the gap without."], "caution": "Some of these results are doubtful; see the notes after them.", "values": {"magnetic_order": "ferromagnetic", "kind_of_order_is_decided_in_this_method": false, "net_moment_μB_per_formula_unit": 3.0, "magnetisation_T": 0.12, "site_moments_μB": {"Np": 2.87}, "with_spin_orbit": {"sizes_of_spin_moments_μB": {"Np": 2.73}, "net_spin_moment_μB_per_formula_unit": 2.87}, "without_it_on_the_same_k_points": {"sizes_of_spin_moments_μB": {"Np": 2.87}, "net_spin_moment_μB_per_formula_unit": 3.0}, "list_of_orders": [{"order": "spins opposed in none of the Np–Np pairs at 7.27 Å, all at 7.34 Å, all at 7.38 Å and none at 7.48 Å", "energy_meV_per_magnetic_atom": -0.3}, {"order": "spins opposed in all of the Np–Np pairs at 7.27 Å, half at 7.34 Å, half at 7.38 Å and none at 7.48 Å", "energy_meV_per_magnetic_atom": -0.1}, {"order": "parallel spins", "energy_meV_per_magnetic_atom": 0}, {"order": "spins opposed in none of the Np–Np pairs at 7.27 Å, all at 7.34 Å, none at 7.38 Å and all at 7.48 Å", "energy_meV_per_magnetic_atom": 0.0}]}, "structure": {"cell": {"a": 12.748, "b": 7.268, "c": 7.477, "beta": 125.4}, "sites": [["K", "4i", 0.2425, 0, 0.7245], ["Np", "2a", 0, 0, 0], ["Cl", "4i", 0.2417, 0, 0.1436], ["Cl", "8j", 0.0513, 0.25, 0.2913]], "relaxed_in": "r²SCAN+U (U = 1 eV on Np)", "starting_structure": "a guess, made by putting other elements into another crystal's structure, and relaxing or resizing it with learned potentials"}, "ground_state": {"method": "r²SCAN+U", "program": "dft", "energy_above_hull_meV_per_atom": 14}, "notes_on_the_results": {"notes": ["By their coarse meshes of k-points, the list's energies can be several meV off.", "The crystal lies 14 meV per atom above another structure of this formula, one from Alexandria in space group P2_1/c.", "The magnetic order is undecided, since the lowest states are too close to rank with confidence. One of them has opposed spins and no net moment, and the values are for another. The spins lie 7.3 Å or more apart and hardly couple, so they would be paramagnetic at all but the lowest temperatures.", "This is the lowest state found from seven collinear starts. The list's distances and energies, per Np, are from rougher runs with fewer k-points, on the structure relaxed from parallel spins. With the full k-points, and relaxed only where that promised a gain, the best other state lies within 0.1 meV per Np of it. The gap depends on the order: in r²SCAN+U and on the same k-points, another state, with opposed spins and no net moment, has a gap that is 0.09 eV wider. The list leaves out further states, from 0.0 up.", "The electrons with a U may settle in several states, and this is the lowest that a search found in this cell."]}}